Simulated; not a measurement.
{"formula": "LiLa2Te4", "space_group": "P2_1/m", "property": "Bader charges", "method": {"name": "r²SCAN+rVV10, with Bader's analysis of the density", "program": "our DFT code", "known_error": "In our tests on over 100 crystals, our DFT code's and VASP's mean charges of an element differed by 0.01 e in the median, and by about 0.3 e at most, in perchlorates, where our DFT code's match a calculation with all the electrons."}, "notes": ["Sites are numbered by element in the order of the structure's list, and are given only where an element's atoms differ by 0.05 e or more.", "A Bader charge is not an oxidation state: in a salt it's usually smaller, and in an alloy it also counts how the atoms share the space.", "Our own script averages the atoms' charges, and gives any maximum of the density on a bond between two like atoms of a non-metal or metalloid to those atoms.", "Electrons between the atoms, as in an electride, count as an atom's unless the density has a maximum there.", "The values leave out spin–orbit coupling."], "values": {"mean_charges_e": {"Li": 0.86, "La": 1.73, "Te": -1.08}, "charges_of_unlike_sites_e": {"Te1": -1.23, "Te2": -1.2, "Te3": -0.95}, "mean_basin_volumes_Å3": {"Li": 3.5, "La": 23.4, "Te": 41.2}}, "structure": {"cell": {"a": 7.718, "b": 6.406, "c": 9.11, "beta": 107.19}, "sites": [["Li", "2e", 0.2309, 0.25, 0.1825], ["La", "2e", 0.7584, 0.25, 0.0657], ["La", "2e", 0.7626, 0.25, 0.5643], ["Te", "2e", 0.0681, 0.25, 0.8878], ["Te", "2e", 0.0708, 0.25, 0.397], ["Te", "4f", 0.485, 0.0067, 0.746]], "relaxed_in": "r²SCAN+rVV10", "starting_structure": "a calculated one from the Alexandria database"}, "ground_state": {"method": "r²SCAN+rVV10", "program": "our DFT code", "energy_above_hull_meV_per_atom": 59, "magnetic_order": "none"}, "run_times": {"this_property": ["Our DFT code, r²SCAN+rVV10 single point with Bader charges (14 atoms, 200 k-points): 17 s on 16 vCPUs (AMD EPYC)."]}}